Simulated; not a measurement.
{"material": "amorphous SiO₂/largely crystalline HfO₂ with an oxide layer of 50% Sr and 50% Ta", "family": "dipole layers between amorphous silica and largely crystalline hafnia", "design": {"dopant": "Ta", "codopant": "Sr", "share": 50}, "added_cations_1e14_per_cm2": {"Sr": 3.63, "Ta": 3.63}, "method": "Learned potentials made this structure. NEP89 quenched the two films, and PET-MAD relaxed them, and then, with every mass set to 25 u, melted the middle of the stack at 5000 K, held it at 3200 K for 4.5 ps, cooled it to 1400 K in 9 ps and then to 100 K, and relaxed it. r²SCAN at 500 eV (PAW, Γ point, dipole correction) then relaxed it for up to 12 steps, towards 0.12 eV/Å. Atoms tagged 0 stayed where the potentials put them, and those tagged 2 moved as one body. The undoped stacks' and crystalline oxides' values were calculated beforehand in the DFT code, with the same PAW files. A threshold shift is the vacuum step of a blank, which is the same stack with a layer of HfO₂, less this stack's.", "check_against_measurements": "This method missed its check: for six elements, differences between mean shifts were 0.32 V off, where 0.25 was allowed and predicting no change gives 0.44. That supports a large change's direction, and not its size. The other quantities are unchecked. Measured with Sr alone, in other stacks: the most negative of five caps of unknown dose (Kirsch et al., Applied Physics Letters, 2008), whose shifts were 0.25 to 0.6 V in size (Sivasubramani et al., VLSI Symposium 2007).", "limits": "There is no silicon channel, gate metal or fixed charge, and the layer was put at the interface by hand. The potentials have no explicit long-range electrostatics. PET-MAD's energies favour large dipoles more than r²SCAN's do, so it probably exaggerates differences between layers. The slab's free faces can set its gap. The melt's height is fixed by an assumed volume for each oxide, which the added thickness mostly repeats.", "note": "This is one small glass. Its step scatters from glass to glass by 0.6 to 1.2 V, depending on the layer, so only the mean of many is a prediction. A state's shares are as the DFT code divides it among the atoms, and another division would give other shares.", "zero_of_the_shifts": "The blank only adds HfO₂ to HfO₂, which should shift nothing, yet its vacuum step lies 0.26 ± 0.05 V from that of the stack with no layer, for an unknown cause. So the zero of these shifts is unsure by about that much, and those from the blank were mostly more negative than the measured ones.", "threshold_shift_of_all_cells_V": {"mean": -0.627, "standard_error": 0.074, "cells": 128, "mean_from_the_stack_with_no_layer": -0.362}, "r2SCAN": {"vacuum_step_hafnia_less_silica_eV": -0.787, "slab_gap_eV": 3.602, "highest_filled_state_shares": {"Si": 0.0, "O": 0.96, "Hf": 0.03, "Sr": 0.0, "Ta": 0.01}, "lowest_empty_state_shares": {"Si": 0.0, "O": 0.38, "Hf": 0.62, "Sr": 0.0, "Ta": 0.0}, "threshold_shift_V": -1.146, "largest_force_left_eV_per_angstrom": 0.088, "dopants": {"Sr": {"effective_coordination_number": 4.95, "oxygen_bond_angstrom": 2.5, "share_of_its_oxygens_on_Si": 0.59, "share_of_its_oxygens_on_Hf": 0.41}, "Ta": {"effective_coordination_number": 5.07, "oxygen_bond_angstrom": 1.949, "share_of_its_oxygens_on_Si": 0.05, "share_of_its_oxygens_on_Hf": 0.86}}, "Si_O_Si_bridges": 44, "oxygens_on_one_Si": 8, "O_O_bonds": 0}, "structure_from_the_learned_potentials": {"cell_angstrom": [10.5, 10.5, 30.0], "elements": "Si O O O O Si Si O O O Si O Si O O Si Si O Si Si O O O O O O O Si O O Si O O O O O O O Si O Si Si O O Si O Si O O O O Si O O O O Si O O O Si O O Si O O Si O O Si Si Si O Hf Hf O O O O O O O O Hf O Hf O O O O O Hf O Hf O Hf O O O O O Hf Hf O O Hf Hf O O O O O Hf Hf O O O O Hf Hf O O O O Hf Hf O O O O Hf Hf O O Hf Hf O Hf Hf O O O Hf O Sr Ta O O Ta O Sr O O O Ta O O Sr O O O O Ta Sr O O", "tags": "0000010110110111001010101011001011000011011001010110110111100001101001002212221211111122212121211221211122121112221111221221121112222221122122111111111111111111111111", "positions_angstrom": [[2.89, 8.423, 6.066], [7.888, 6.806, 6.414], [8.286, 2.009, 7.392], [9.665, 8.575, 5.918], [4.387, 8.602, 5.491], [8.618, 1.028, 13.734], [6.776, 9.222, 8.947], [4.272, 3.46, 10.026], [1.998, 6.99, 12.393], [8.072, 8.752, 8.084], [0.116, 10.208, 12.484], [0.136, 5.868, 10.829], [1.938, 3.24, 7.133], [7.022, 10.454, 9.958], [1.644, 9.601, 12.462], [9.423, 4.987, 10.149], [1.843, 8.073, 8.607], [3.144, 2.26, 6.653], [8.079, 8.856, 13.463], [1.388, 6.0, 6.608], [6.478, 2.281, 10.723], [4.971, 0.527, 5.901], [10.411, 0.652, 11.198], [1.742, 9.541, 5.709], [8.174, 5.136, 11.105], [8.966, 5.626, 8.602], [6.835, 8.976, 12.38], [7.174, 3.111, 15.311], [0.643, 9.047, 8.066], [0.4, 2.81, 6.829], [0.23, 1.95, 10.312], [2.182, 4.626, 6.37], [5.63, 6.643, 12.242], [0.82, 4.739, 13.181], [7.006, 9.18, 5.656], [5.868, 2.868, 6.345], [1.496, 6.551, 8.139], [10.315, 5.756, 6.31], [2.486, 8.388, 11.73], [6.119, 8.073, 10.018], [8.16, 8.385, 6.489], [6.643, 0.777, 11.387], [8.012, 1.005, 12.235], [10.125, 0.452, 6.438], [8.85, 5.644, 6.979], [1.797, 2.241, 10.784], [0.329, 9.528, 6.528], [2.076, 8.288, 10.158], [4.987, 1.571, 8.404], [2.492, 4.811, 11.061], [5.287, 0.56, 12.145], [9.874, 1.693, 7.41], [9.967, 3.412, 10.228], [4.068, 8.504, 15.217], [2.157, 7.042, 5.63], [7.962, 10.203, 14.435], [5.63, 8.122, 11.684], [4.073, 8.681, 11.797], [9.511, 9.006, 12.608], [5.635, 9.435, 7.821], [4.702, 1.822, 6.812], [6.578, 3.609, 8.707], [3.113, 8.473, 7.683], [1.341, 5.59, 11.903], [10.239, 0.746, 13.695], [1.97, 3.516, 8.718], [2.642, 3.484, 10.182], [10.328, 1.296, 8.895], [8.047, 4.34, 6.515], [5.545, 2.597, 9.503], [7.188, 3.207, 7.237], [5.518, 9.542, 6.207], [3.488, 2.171, 22.682], [10.487, 0.701, 24.075], [0.614, 5.765, 17.198], [6.983, 2.17, 22.686], [5.232, 4.658, 24.452], [5.238, 7.099, 24.502], [5.24, 9.027, 20.849], [5.239, 9.908, 24.448], [4.646, 0.118, 16.988], [3.184, 4.613, 19.25], [6.959, 8.193, 17.232], [3.386, 9.906, 20.289], [8.361, 2.499, 14.337], [0.141, 4.899, 20.376], [10.484, 4.699, 22.495], [10.482, 7.422, 22.689], [10.493, 9.95, 22.49], [3.954, 8.644, 18.682], [1.74, 9.905, 24.446], [5.756, 7.883, 18.873], [3.485, 4.699, 22.496], [3.146, 2.599, 19.867], [10.485, 2.173, 22.688], [7.494, 5.31, 20.635], [1.179, 6.319, 19.449], [3.486, 7.42, 22.692], [8.733, 4.658, 24.45], [8.837, 3.624, 20.745], [6.99, 7.418, 22.683], [10.464, 0.533, 20.554], [8.582, 2.92, 18.666], [10.181, 1.633, 18.883], [1.74, 1.846, 24.498], [3.488, 0.7, 24.073], [3.204, 9.152, 16.758], [8.732, 7.103, 24.509], [7.137, 4.398, 18.905], [1.803, 9.929, 18.535], [8.577, 0.836, 20.996], [3.492, 9.945, 22.491], [6.986, 5.952, 24.079], [8.734, 3.288, 22.977], [5.136, 3.612, 20.72], [9.842, 10.356, 17.017], [1.763, 7.616, 17.271], [2.045, 0.122, 15.961], [6.985, 0.703, 24.077], [8.735, 8.538, 22.974], [4.68, 0.98, 20.016], [1.733, 4.655, 24.45], [8.74, 9.911, 24.442], [5.816, 6.329, 20.189], [5.782, 1.616, 17.311], [1.735, 8.536, 22.974], [7.733, 2.792, 16.831], [1.538, 3.476, 20.875], [1.817, 8.571, 20.784], [5.233, 1.851, 24.505], [5.235, 3.29, 22.977], [5.239, 8.536, 22.976], [1.729, 7.097, 24.504], [6.986, 9.948, 22.494], [10.481, 5.951, 24.08], [6.698, 0.241, 20.507], [2.241, 2.024, 18.189], [1.736, 3.288, 22.975], [3.483, 5.95, 24.082], [7.986, 7.517, 14.28], [8.734, 1.851, 24.504], [6.987, 4.696, 22.495], [8.669, 9.004, 17.882], [9.967, 9.289, 19.636], [8.767, 5.388, 13.577], [1.345, 3.823, 14.946], [5.889, 2.092, 15.327], [4.792, 3.099, 18.041], [4.981, 4.766, 19.006], [5.116, 6.224, 17.756], [5.819, 6.806, 15.312], [10.215, 5.18, 15.602], [9.111, 6.312, 20.617], [10.118, 4.391, 18.449], [0.935, 1.038, 17.18], [7.17, 1.319, 18.8], [7.353, 9.17, 19.494], [6.083, 5.548, 10.272], [2.018, 0.934, 20.702], [2.186, 4.836, 16.251], [9.864, 7.438, 17.906], [0.476, 2.47, 16.021], [0.977, 8.185, 19.014], [4.014, 0.691, 14.122], [6.923, 4.617, 14.935], [2.651, 2.799, 14.259]]}, "structure_after_r2SCAN": {"cell_angstrom": [10.5, 10.5, 30.0], "elements": "Si O O O O Si Si O O O Si O Si O O Si Si O Si Si O O O O O O O Si O O Si O O O O O O O Si O Si Si O O Si O Si O O O O Si O O O O Si O O O Si O O Si O O Si O O Si Si Si O Hf Hf O O O O O O O O Hf O Hf O O O O O Hf O Hf O Hf O O O O O Hf Hf O O Hf Hf O O O O O Hf Hf O O O O Hf Hf O O O O Hf Hf O O O O Hf Hf O O Hf Hf O Hf Hf O O O Hf O Sr Ta O O Ta O Sr O O O Ta O O Sr O O O O Ta Sr O O", "tags": "0000010110110111001010101011001011000011011001010110110111100001101001002212221211111122212121211221211122121112221111221221121112222221122122111111111111111111111111", "positions_angstrom": [[2.89, 8.423, 6.066], [7.888, 6.806, 6.414], [8.286, 2.009, 7.392], [9.665, 8.575, 5.918], [4.387, 8.602, 5.491], [8.622, 1.112, 13.664], [6.776, 9.222, 8.947], [4.259, 3.448, 10.031], [1.971, 7.011, 12.365], [8.072, 8.752, 8.084], [0.126, 10.235, 12.483], [0.131, 5.903, 10.749], [1.938, 3.24, 7.133], [7.04, 10.48, 9.914], [1.654, 9.628, 12.453], [9.41, 4.994, 10.127], [1.843, 8.073, 8.607], [3.144, 2.26, 6.653], [8.076, 8.939, 13.466], [1.388, 6.0, 6.608], [6.461, 2.3, 10.727], [4.971, 0.527, 5.901], [10.429, 0.631, 11.164], [1.742, 9.541, 5.709], [8.167, 5.144, 11.088], [8.966, 5.626, 8.602], [6.868, 9.047, 12.343], [7.119, 3.191, 15.133], [0.643, 9.047, 8.066], [0.4, 2.81, 6.829], [0.218, 1.957, 10.312], [2.182, 4.626, 6.37], [5.675, 6.725, 12.312], [0.757, 4.758, 13.068], [7.006, 9.18, 5.656], [5.868, 2.868, 6.345], [1.496, 6.551, 8.139], [10.315, 5.756, 6.31], [2.486, 8.41, 11.726], [6.121, 8.089, 10.029], [8.16, 8.385, 6.489], [6.647, 0.778, 11.348], [8.027, 1.028, 12.164], [10.125, 0.452, 6.438], [8.85, 5.644, 6.979], [1.78, 2.268, 10.798], [0.329, 9.528, 6.528], [2.078, 8.306, 10.151], [4.987, 1.571, 8.404], [2.502, 4.861, 11.012], [5.268, 0.53, 12.053], [9.874, 1.693, 7.41], [9.952, 3.417, 10.222], [3.921, 8.524, 15.006], [2.157, 7.042, 5.63], [7.953, 10.309, 14.393], [5.646, 8.184, 11.687], [4.072, 8.677, 11.768], [9.528, 9.036, 12.64], [5.635, 9.435, 7.821], [4.702, 1.822, 6.812], [6.578, 3.609, 8.707], [3.113, 8.473, 7.683], [1.32, 5.624, 11.834], [10.24, 0.827, 13.638], [1.97, 3.516, 8.718], [2.631, 3.498, 10.183], [10.328, 1.296, 8.895], [8.047, 4.34, 6.515], [5.539, 2.601, 9.498], [7.188, 3.207, 7.237], [5.518, 9.542, 6.207], [3.317, 2.216, 22.483], [10.316, 0.746, 23.876], [0.549, 5.803, 17.07], [6.812, 2.216, 22.488], [5.061, 4.703, 24.253], [5.067, 7.144, 24.304], [5.074, 9.049, 20.656], [5.068, 9.953, 24.249], [4.494, 0.216, 16.666], [3.013, 4.63, 19.004], [6.804, 8.25, 17.075], [3.238, 9.956, 20.1], [8.345, 2.602, 14.194], [-0.03, 4.952, 20.192], [10.313, 4.744, 22.296], [10.311, 7.467, 22.491], [10.322, 9.995, 22.292], [3.863, 8.773, 18.454], [1.569, 9.95, 24.247], [5.608, 7.927, 18.711], [3.314, 4.744, 22.297], [2.991, 2.647, 19.704], [10.314, 2.218, 22.49], [7.318, 5.345, 20.438], [1.018, 6.378, 19.291], [3.314, 7.465, 22.493], [8.562, 4.703, 24.251], [8.676, 3.674, 20.559], [6.819, 7.463, 22.484], [10.306, 0.598, 20.385], [8.442, 2.951, 18.502], [10.057, 1.673, 18.701], [1.568, 1.892, 24.299], [3.317, 0.746, 23.874], [3.07, 9.193, 16.541], [8.56, 7.148, 24.311], [6.976, 4.417, 18.719], [1.665, 9.964, 18.351], [8.408, 0.92, 20.786], [3.32, 9.99, 22.292], [6.815, 5.997, 23.88], [8.563, 3.333, 22.778], [4.944, 3.64, 20.504], [9.699, 10.399, 16.854], [1.665, 7.647, 17.114], [1.87, 0.127, 15.764], [6.813, 0.748, 23.878], [8.564, 8.583, 22.776], [4.524, 1.02, 19.83], [1.562, 4.7, 24.252], [8.568, 9.956, 24.244], [5.644, 6.348, 19.996], [5.668, 1.664, 17.071], [1.564, 8.581, 22.775], [7.64, 2.86, 16.654], [1.37, 3.53, 20.678], [1.664, 8.628, 20.592], [5.062, 1.896, 24.306], [5.064, 3.336, 22.778], [5.067, 8.581, 22.777], [1.558, 7.142, 24.305], [6.815, 9.993, 22.295], [10.31, 5.996, 23.881], [6.542, 0.287, 20.305], [2.135, 2.03, 18.008], [1.565, 3.334, 22.776], [3.312, 5.995, 23.883], [7.954, 7.618, 14.299], [8.562, 1.896, 24.305], [6.816, 4.741, 22.296], [8.521, 9.05, 17.71], [9.819, 9.35, 19.454], [8.74, 5.518, 13.51], [1.261, 3.841, 14.838], [5.838, 2.172, 15.095], [4.69, 3.156, 17.777], [4.815, 4.801, 18.78], [4.956, 6.284, 17.572], [5.712, 6.855, 15.156], [10.174, 5.23, 15.46], [8.922, 6.365, 20.409], [9.978, 4.425, 18.273], [0.807, 1.058, 17.022], [7.022, 1.332, 18.581], [7.216, 9.195, 19.345], [6.012, 5.488, 10.421], [1.861, 0.985, 20.521], [2.105, 4.838, 16.15], [9.748, 7.504, 17.699], [0.348, 2.5, 15.872], [0.826, 8.246, 18.829], [3.951, 0.759, 14.021], [6.858, 4.694, 14.753], [2.581, 2.85, 14.13]]}, "run_times": ["melt and quench of 2 cells with the learned potential PET-MAD, 64 runs (166 atoms): 3,141 to 6,192 s each on 4 vCPUs (AMD EPYC).", "r²SCAN relaxation, 128 runs (166 atoms): 117 to 1,399 s each on 16 vCPUs (AMD EPYC, Intel Xeon).", "HSE06 single point, 4 runs (166 atoms): 472 to 750 s each on 16 vCPUs (AMD EPYC, Intel Xeon)."]}